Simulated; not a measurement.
{"formula": "Tl3RuO7", "space_group": "Pbam", "property": "band gap", "method": {"name": "HSE06, without phonons or spin–orbit coupling", "program": "dft", "known_error": "In our one test on a magnet of a 4d or 5d metal HSE06's gap was about 2 eV wider than the measured one, and in 44 magnetic insulators of 3d metals it missed by 0.7 eV on average."}, "notes": ["Whether the gap is direct is judged in the zone of the magnetic cell, which is twice as large as the crystal's primitive cell and folds its bands.", "Spin–orbit coupling, which is left out, may narrow or close this gap.", "In our tests on 202 insulators with thallium, it took 0.15 eV off the gap in the median, and up to 1.0.", "HSE06 with spin–orbit coupling isn't set up here for magnets.", "The remaining notes are on the crystal's structure and ground state.", "Without a U, r²SCAN can turn an insulating oxide or halide with moments into a metal.", "The magnetic orders were compared without spin–orbit coupling, which is strong on Ru, and can change which is lowest.", "r²SCAN can give a metal moments that are too large, or that the real one lacks, and can choose the wrong order."], "caution": "Some of these results are doubtful; see the notes after them.", "values": {"band_gap_eV": 0.21, "gap_type": "direct", "least_direct_gap_eV": 0.21, "band_gap_with_spin_orbit_eV": null}, "structure": {"cell": {"a": 7.468, "b": 10.578, "c": 3.666}, "sites": [["Tl", "2a", 0, 0, 0], ["Tl", "4h", 0.229, 0.2397, 0.5], ["Ru", "2c", 0, 0.5, 0], ["O", "2d", 0, 0.5, 0.5], ["O", "4g", 0.1418, 0.3478, 0], ["O", "4g", 0.2254, 0.6027, 0], ["O", "4h", 0.0343, 0.8662, 0.5]], "relaxed_in": "r²SCAN", "starting_structure": "a guess, made by putting other elements into another crystal's structure, and relaxing or resizing it with learned potentials"}, "ground_state": {"method": "r²SCAN", "program": "dft", "energy_above_hull_meV_per_atom": 0, "band_gap_eV": 0.0, "band_gap_with_spin_orbit_eV": 0.0, "magnetic_order": "antiferromagnetic"}, "notes_on_the_results": {"notes": ["HSE06 can hold up moments and open a false gap in a compound of a 4d or 5d metal that is really a metal, as many ruthenates and molybdates are."]}, "run_times": {"this_property": ["HSE06 single point with band energies, 4 runs (44 atoms, 24 k-points, spin-polarised): from 53 s (bands at 4 k-points) to 2.9 min (bands at 8 k-points) on 32 vCPUs, summing to 7.2 min.", "PBEsol+U single point, 6 runs (44 atoms, 4 k-points, spin-polarised): 21 to 45 s each on 4 vCPUs (Intel Xeon), summing to 3.1 min.", "PBEsol+U search for the lowest filling of the orbitals (44 atoms, 4 k-points, spin-polarised, light settings): 37 s on 4 vCPUs (Intel Xeon).", "Together these used 4.1 vCPU-hours."]}}